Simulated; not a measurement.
{"formula": "LaCo2Al", "space_group": "P6_3/mmc", "property": "Bader charges", "method": {"name": "r²SCAN, with Bader's analysis of the density", "program": "our DFT code", "known_error": "In our tests on over 100 crystals, our DFT code's and VASP's mean charges of an element differed by 0.01 e in the median, and by about 0.3 e at most, in perchlorates, where our DFT code's match a calculation with all the electrons."}, "notes": ["A Bader charge is not an oxidation state: in a salt it's usually smaller, and in an alloy it also counts how the atoms share the space.", "Our own script averages the atoms' charges, and gives any maximum of the density on a bond between two like atoms of a non-metal or metalloid to those atoms.", "Electrons between the atoms, as in an electride, count as an atom's unless the density has a maximum there.", "The remaining notes are on the crystal's structure and ground state.", "r²SCAN puts the magnetic metals Cr, Fe and Co too low in energy beside many of their compounds, so one that has been made can seem unstable, most of all where that element is among its competing phases.", "r²SCAN can give a metal moments that are too large, or that the real one lacks, and can choose the wrong order."], "structure": {"cell": {"a": 4.215, "c": 10.293}, "sites": [["La", "2c", "1/3", "2/3", 0.25], ["Co", "4f", "1/3", "2/3", 0.5168], ["Al", "2a", 0, 0, 0]], "relaxed_in": "r²SCAN", "starting_structure": "a calculated one from the Alexandria database"}, "values": {"mean_charges_e": {"La": 1.32, "Co": -1.33, "Al": 1.33}, "mean_basin_volumes_Å3": {"La": 25.8, "Co": 20.7, "Al": 12.0}}, "ground_state": {"method": "r²SCAN", "program": "our DFT code", "energy_above_hull_meV_per_atom": 87, "magnetic_order": "ferromagnetic"}, "run_times": {"this_property": ["Our DFT code, r²SCAN single point with Bader charges (8 atoms, 864 k-points, spin-polarised): 85 s on 4 vCPUs (Intel Xeon)."]}}